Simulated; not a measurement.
{"formula": "C10H16Br6In2P2", "space_group": "Pm", "property": "relaxed structure and formation energy", "method": {"name": "r²SCAN+rVV10", "program": "dft", "known_error": "On molecular and organic crystals with hydrogen in our tests, none with a Hubbard U, it put 14 formation energies 0.1 eV per atom below their measured enthalpies, and made volumes 5% too small, on average. Its competing phases and elements may have used any of our builds. Put on one zero, their energies agreed within 0.13 meV per atom in nine of ten, but about one magnetic run in fifty ended in another state."}, "notes": ["The hull is built from a list of measured and predicted phases of these elements, in the same method. Most of those were relaxed by a learned potential and then loosely by DFT, which in a few left the potential's cell as it was.", "The formation energy leaves out zero-point energy, which matters with so much hydrogen.", "The cohesive energy is relative to free atoms, and not to free molecules.", "An organic compound can lie far above the hull and still keep, since its bonds change only over high barriers.", "The groups are judged by their atoms' distances, and leave out bonds to metals.", "A label such as In1 counts that element's sites, in the structure's order.", "Our list of phases has no other structure of this formula, so none was compared.", "In a crystal of molecules, the gap in r²SCAN+rVV10 was typically 35 to 45% narrower than by G₀W₀ in our tests."], "values": {"formation_energy_eV_per_atom": -0.311, "energy_above_hull_meV_per_atom": 64, "cohesive_energy_eV_per_atom": 4.08, "band_gap_eV": 3.8, "gap_is_direct": false, "least_direct_gap_eV": 3.88, "density_g_per_cm3": 2.6, "volume_Å3_per_atom": 16.1, "magnetic_order": "none", "covalent_groups_of_non_metals_per_formula_unit": {"C10H16P2": 1}, "dimensions_of_bonding": 0, "is_polar": true, "nearest_neighbours_Å": {"C–H": 1.08, "C–C": 1.38, "C–P": 1.81, "In–Br": 2.48}, "neighbours": {"In1": "2 Br at 2.48 and 2.50 Å and 2 P at 2.56 Å [InBr₂P₂, with angles of 84, 109, 114 and 122°]", "In2": "4 Br (3 at 2.52 and 1 at 2.53 Å) [InBr₄ tetrahedron]", "C1 and C2": "1 H at 1.08 to 1.09 Å and 2 C at 1.38 to 1.40 Å (C–C–C 120 to 121°)", "C3": "2 C at 1.40 and 1.41 Å (119° apart) and 1 P at 1.82 Å", "C4 and C5": "3 H at 1.09 Å and 1 P at 1.81 Å", "P": "3 C (2 at 1.81 and 1 at 1.82 Å) and 1 In at 2.56 Å", "H1, H2, H3, H4, H5, H6, H7 and H8": "1 C at 1.08 to 1.09 Å", "Br1, Br2, Br3, Br4 and Br5": "1 In at 2.48 to 2.53 Å"}, "lowest_mixture_of_other_formulas": [{"formula": "C4H12PBr", "space_group": "P6_3mc", "share_of_atoms": 0.667, "formation_energy_eV_per_atom": -0.288}, {"formula": "InBr3", "space_group": "C2/m", "share_of_atoms": 0.173, "formation_energy_eV_per_atom": -1.007, "structure_is_from": "the Materials Project"}, {"formula": "C", "share_of_atoms": 0.13}, {"formula": "InP", "space_group": "F-43m", "share_of_atoms": 0.025, "formation_energy_eV_per_atom": -0.353, "structure_is_from": "the Materials Project"}, {"formula": "P", "share_of_atoms": 0.006}], "energy_above_that_mixture_meV_per_atom": 64}, "measured": ["Measured at 120 K: a = 7.049 Å, b = 10.496 Å, c = 7.984 Å and β = 95.46° (Inorganic Chemistry, 2008; COD 4306162). The relaxed volume is 1.4% smaller. In the measured cell, the relaxed fractional coordinates put every atom but H within 0.09 Å of its measured place, and every H within 0.23 Å. A measured place of H is often rough, above all where it was found with X-rays, which hardly see H and put it too near the atom that it is bonded to.", "Measured: volume 16.33 Å³/atom (120 K, diffraction)."], "structure": {"cell": {"a": 6.992, "b": 10.488, "c": 7.943, "beta": 95.79}, "sites": [["In", "1a", 0.003, 0, 0.0015], ["In", "1b", 0.1297, 0.5, 0.2879], ["C", "2c", 0.3987, 0.0662, 0.4438], ["C", "2c", 0.5323, 0.1324, 0.5509], ["C", "2c", 0.6664, 0.0672, 0.6617], ["C", "2c", 0.6953, 0.2883, 0.8861], ["C", "2c", 0.9921, 0.2383, 0.6629], ["P", "2c", 0.8328, 0.1633, 0.7986], ["H", "2c", 0.077, 0.1658, 0.6059], ["H", "2c", 0.0884, 0.3028, 0.7383], ["H", "2c", 0.2961, 0.1184, 0.3588], ["H", "2c", 0.5313, 0.2358, 0.5475], ["H", "2c", 0.5865, 0.2467, 0.9585], ["H", "2c", 0.6257, 0.3482, 0.7853], ["H", "2c", 0.793, 0.346, 0.9705], ["H", "2c", 0.9078, 0.2917, 0.5631], ["Br", "1a", 0.3536, 0, 0.9618], ["Br", "1a", 0.8874, 0, 0.2865], ["Br", "1b", 0.3269, 0.5, 0.5724], ["Br", "1b", 0.7764, 0.5, 0.3245], ["Br", "2c", 0.2128, 0.3089, 0.1166]], "relaxed_in": "r²SCAN+rVV10", "before_relaxation": {"source": "a measured one from the Crystallography Open Database", "space_group": "Pm", "cell": {"a": 7.049, "b": 10.496, "c": 7.984, "beta": 95.46}, "sites": [["In", "1a", 0, 0, 0], ["In", "1b", 0.1305, 0.5, 0.2855], ["C", "2c", 0.4061, 0.0656, 0.441], ["C", "2c", 0.5354, 0.1343, 0.5491], ["C", "2c", 0.6669, 0.0643, 0.6633], ["C", "2c", 0.6888, 0.2855, 0.8919], ["C", "2c", 0.9873, 0.2402, 0.6689], ["P", "2c", 0.8291, 0.163, 0.8019], ["H", "2c", 0.065, 0.1759, 0.6184], ["H", "2c", 0.0707, 0.2994, 0.7363], ["H", "2c", 0.3165, 0.1101, 0.3661], ["H", "2c", 0.5366, 0.2248, 0.5473], ["H", "2c", 0.6018, 0.246, 0.9654], ["H", "2c", 0.6148, 0.332, 0.8014], ["H", "2c", 0.7737, 0.3447, 0.9576], ["H", "2c", 0.9122, 0.2874, 0.5797], ["Br", "1a", 0.3426, 0, 0.9557], ["Br", "1a", 0.8906, 0, 0.283], ["Br", "1b", 0.3265, 0.5, 0.5636], ["Br", "1b", 0.7838, 0.5, 0.3248], ["Br", "2c", 0.209, 0.3105, 0.1157]]}}, "notes_on_the_results": {"notes": ["DFT reaches this structure both by itself and after a learned potential has taken the relaxation's first steps. No distortion of lower symmetry was looked for, except any that an order of spins or orbitals brings, so the crystal may be unstable against one.", "The strongest bonds, judged by their lengths, form separate InC₁₀P₂H₁₆Br₂ and InBr₄ groups, and the shortest contact between those is H–H at 2.66 Å. That joins two of one kind of part, and not parts of different kinds. Between atoms other than H it is C–Br at 3.47 Å.", "The formation energy is relative to fcc In, graphite, black P (measured enthalpies usually start from red P or else from white P, which lies higher), H₂ molecules and solid Br₂.", "No moments survive from a start with parallel spins.", "The band gap is indirect, from the zone-boundary point k = (0.5, 0.5, 0) to Γ. The least direct gap lies at Γ. Here k is in the reciprocal axes of the conventional cell."]}, "run_times": {"relaxation_and_ground_state": ["The learned potential PET-MAD, first guess at the structure, which DFT may not use (36 atoms): 51 s on 4 vCPUs (AMD EPYC).", "r²SCAN+rVV10 single point, 2 runs (36 atoms, spin-polarised): 14 s (20 k-points) and 17 s (16 k-points) on 16 vCPUs.", "r²SCAN+rVV10 relaxation, 3 runs (36 atoms): from 17 s (12 k-points, 8 steps) to 27 s (72 k-points, 2 steps) on 16 vCPUs (AMD EPYC), summing to 66 s.", "r²SCAN+rVV10 single point with band energies, 2 runs (36 atoms, 20 k-points): 10 s (bands at 15 k-points) and 25 s (bands at 57 k-points) on 16 vCPUs.", "Together these used 39 vCPU-minutes."]}}